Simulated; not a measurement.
{"material": "amorphous SiO₂/largely crystalline HfO₂ with an oxide layer of 50% Be and 50% Tm", "family": "dipole layers between amorphous silica and largely crystalline hafnia", "design": {"dopant": "Be", "codopant": "Tm", "share": 50}, "added_cations_1e14_per_cm2": {"Be": 3.63, "Tm": 3.63}, "method": "Learned potentials made this structure. NEP89 quenched the two films, and PET-MAD relaxed them, and then, with every mass set to 25 u, melted the middle of the stack at 5000 K, held it at 3200 K for 4.5 ps, cooled it to 1400 K in 9 ps and then to 100 K, and relaxed it. r²SCAN in our DFT code at 500 eV (PAW, Γ point, dipole correction) then relaxed it for up to 12 steps, towards 0.12 eV/Å. Atoms tagged 0 stayed where the potentials put them, and those tagged 2 moved as one body. The undoped stacks' and crystalline oxides' values were calculated beforehand in our DFT code, with the same PAW files. A threshold shift is the vacuum step of a blank, which is the same stack with a layer of HfO₂, less this stack's. The learned potential is poor for open 4f shells, so it melted Lu in place of Tm, and only the DFT relaxation tells the two apart. There Tm is trivalent, with its 4f electrons held in the core, so their levels are left out of the gap.", "check_against_measurements": "This method missed its check: for six elements, differences between mean shifts were 0.32 V off, where 0.25 was allowed and predicting no change gives 0.44. That supports a large change's direction, and not its size. The other quantities are unchecked. No measured shift was compared for Be. No measured shift was compared for Tm.", "limits": "There is no silicon channel, gate metal or fixed charge, and the layer was put at the interface by hand. The potentials have no explicit long-range electrostatics. PET-MAD's energies favour large dipoles more than r²SCAN's do, so it probably exaggerates differences between layers. The slab's free faces can set its gap. The melt's height is fixed by an assumed volume for each oxide, which the added thickness mostly repeats.", "note": "This is one small glass. Its step scatters from glass to glass by 0.6 to 1.2 V, depending on the layer, so only the mean of many is a prediction. A state's shares are as our DFT code divides it among the atoms, and another division would give other shares.", "caution": "Some of these results are doubtful; see the notes after them.", "zero_of_the_shifts": "The blank only adds HfO₂ to HfO₂, which should shift nothing, yet its vacuum step lies 0.26 ± 0.05 V from that of the stack with no layer, for an unknown cause. So the zero of these shifts is unsure by about that much, and those from the blank were mostly more negative than the measured ones. This layer's mean shift is negative from the blank and positive from the stack with no layer, so the calculation doesn't show which way it moves a threshold.", "threshold_shift_of_all_cells_V": {"mean": -0.06, "standard_error": 0.083, "cells": 127, "mean_from_the_stack_with_no_layer": 0.203}, "r2SCAN": {"vacuum_step_hafnia_less_silica_eV": -0.846, "slab_gap_eV": 4.391, "highest_filled_state_shares": {"O": 0.95, "Si": 0.0, "Hf": 0.05, "Be": 0.0, "Tm": 0.0}, "lowest_empty_state_shares": {"O": 0.58, "Si": 0.31, "Hf": 0.08, "Be": 0.01, "Tm": 0.02}, "threshold_shift_V": -0.582, "largest_force_left_eV_per_angstrom": 0.09, "dopants": {"Be": {"effective_coordination_number": 3.45, "oxygen_bond_angstrom": 1.582, "share_of_its_oxygens_on_Si": 0.5, "share_of_its_oxygens_on_Hf": 0.33}, "Tm": {"effective_coordination_number": 5.39, "oxygen_bond_angstrom": 2.227, "share_of_its_oxygens_on_Si": 0.52, "share_of_its_oxygens_on_Hf": 0.43}}, "Si_O_Si_bridges": 40, "oxygens_on_one_Si": 15, "O_O_bonds": 0}, "structure_from_the_learned_potentials": {"cell_angstrom": [10.5, 10.5, 28.0], "elements": "O Si Si Si O O O Si O O O Si Si O Si O Si Si Si O Si O O Si O O O Si Si O O O O O Si O O Si O O Si O O O O Si O O Si O O O O Si O Si O O O Si Si O O Si O O O O O O O O O O O O O O O Hf O O O Hf O O O Hf O O Hf O Hf O O O O Hf O O O Hf O O Hf O O Hf Hf Hf O O O Hf O Hf O O O O O Hf Hf Hf Hf O O O Hf Hf O O Hf O O O Hf Hf Hf O Hf O O O O Be O Be O Be Tm Tm O O O Tm O O Tm O O Be", "tags": "001111000001101110010001101001100011101001111100110101001111100011011110122121111112121212212111211222211221211221212212121221111222122211212221111111111111111111", "positions_angstrom": [[3.377, 3.662, 5.694], [4.443, 4.417, 6.678], [7.183, 6.614, 8.874], [3.048, 1.225, 15.97], [7.922, 5.754, 14.482], [9.256, 4.927, 12.175], [4.053, 10.207, 8.143], [3.452, 9.07, 7.14], [10.32, 10.194, 5.508], [0.429, 7.787, 6.791], [9.6, 4.135, 7.006], [2.326, 9.087, 15.039], [4.961, 9.799, 9.449], [0.727, 4.237, 5.051], [6.133, 0.365, 11.902], [4.94, 0.26, 10.755], [0.966, 8.2, 11.014], [1.226, 7.245, 8.14], [0.24, 4.218, 8.124], [9.735, 7.691, 14.442], [5.361, 7.169, 6.623], [0.87, 9.965, 7.963], [9.397, 2.346, 5.017], [6.824, 9.51, 14.449], [0.887, 1.288, 9.724], [4.699, 8.564, 6.236], [7.464, 10.08, 11.257], [9.644, 3.925, 5.419], [10.428, 0.563, 8.638], [3.601, 5.844, 10.095], [9.126, 10.338, 9.268], [4.219, 6.012, 6.556], [7.773, 5.666, 7.65], [6.551, 6.678, 5.631], [1.435, 2.286, 10.9], [6.089, 1.874, 12.384], [10.07, 4.046, 9.562], [0.819, 9.331, 6.463], [1.77, 1.812, 16.776], [2.749, 7.837, 7.978], [1.814, 3.294, 5.897], [8.041, 7.868, 9.539], [2.413, 1.683, 12.043], [1.671, 4.416, 15.826], [5.852, 10.06, 13.285], [3.89, 7.21, 10.973], [6.019, 4.172, 6.286], [0.948, 5.666, 8.236], [7.824, 9.506, 9.758], [6.494, 9.85, 8.893], [9.992, 1.498, 7.385], [2.363, 7.678, 11.496], [1.41, 1.772, 5.487], [3.743, 4.272, 9.742], [2.364, 9.515, 6.012], [7.235, 5.285, 6.141], [10.463, 9.035, 11.826], [2.415, 3.464, 10.251], [0.586, 7.813, 9.535], [9.416, 3.801, 11.051], [6.563, 4.242, 10.976], [4.112, 3.984, 8.203], [5.928, 7.349, 8.151], [10.37, 1.303, 5.803], [6.745, 5.608, 10.069], [0.05, 2.762, 11.619], [1.483, 3.366, 7.495], [7.064, 7.974, 14.008], [4.401, 8.389, 9.997], [7.879, 3.319, 10.678], [5.022, 3.643, 10.578], [8.346, 4.826, 5.024], [3.202, 1.778, 14.459], [3.404, 5.239, 21.165], [10.403, 10.488, 21.162], [8.63, 1.801, 19.298], [6.902, 7.767, 20.975], [1.839, 3.605, 18.904], [3.615, 4.77, 13.476], [3.24, 7.6, 18.85], [4.783, 8.772, 18.394], [4.216, 1.628, 17.02], [3.246, 10.085, 15.998], [10.404, 3.765, 22.551], [1.757, 1.103, 19.374], [8.652, 2.472, 22.922], [4.903, 3.681, 18.727], [1.653, 1.102, 21.445], [5.17, 1.164, 19.312], [5.152, 7.724, 22.93], [3.404, 3.764, 22.548], [8.281, 10.23, 14.785], [5.155, 1.101, 21.445], [9.112, 8.493, 16.959], [1.488, 6.444, 19.36], [0.05, 6.609, 17.0], [3.402, 2.513, 20.962], [8.53, 10.43, 17.032], [7.17, 9.668, 18.408], [1.657, 4.912, 22.982], [3.403, 10.486, 21.159], [8.653, 6.357, 21.462], [1.652, 2.471, 22.916], [5.008, 5.307, 15.61], [1.277, 5.134, 17.792], [8.654, 10.168, 22.979], [10.404, 5.241, 21.169], [6.902, 7.762, 18.833], [10.402, 9.021, 22.558], [0.298, 2.727, 15.49], [0.558, 1.364, 14.089], [5.153, 2.47, 22.917], [10.396, 2.517, 20.964], [5.414, 5.279, 17.594], [5.154, 4.911, 22.98], [10.385, 8.234, 18.653], [10.394, 7.768, 20.976], [8.651, 7.725, 22.937], [1.799, 8.761, 18.365], [6.902, 2.515, 20.962], [6.054, 9.593, 15.852], [8.653, 1.105, 21.448], [6.797, 2.535, 18.782], [5.156, 6.353, 21.458], [6.905, 3.764, 22.55], [8.702, 6.969, 19.299], [5.235, 6.462, 19.306], [7.177, 4.146, 17.652], [5.392, 10.427, 17.499], [3.403, 9.02, 22.554], [6.905, 5.24, 21.167], [1.654, 10.167, 22.976], [0.044, 1.931, 18.61], [5.152, 10.167, 22.977], [1.651, 7.725, 22.929], [8.655, 4.913, 22.983], [3.089, 5.633, 15.13], [3.339, 2.336, 18.864], [6.904, 9.019, 22.556], [10.164, 3.867, 17.576], [1.654, 6.354, 21.459], [6.904, 10.487, 21.162], [3.401, 7.765, 20.974], [9.988, 10.256, 18.499], [6.314, 4.489, 12.532], [8.88, 4.807, 13.669], [6.876, 6.64, 17.191], [10.224, 7.88, 15.923], [3.254, 6.016, 17.416], [8.347, 7.21, 14.271], [4.276, 2.878, 12.74], [5.85, 6.105, 13.713], [6.914, 1.322, 17.204], [0.83, 9.052, 15.676], [9.465, 3.985, 14.835], [10.251, 9.763, 13.85], [4.827, 7.077, 12.211], [2.937, 7.603, 14.901], [8.667, 5.272, 16.568], [2.078, 9.886, 13.646], [9.702, 1.542, 16.679], [2.03, 1.008, 13.475]]}, "structure_after_r2SCAN": {"cell_angstrom": [10.5, 10.5, 28.0], "elements": "O Si Si Si O O O Si O O O Si Si O Si O Si Si Si O Si O O Si O O O Si Si O O O O O Si O O Si O O Si O O O O Si O O Si O O O O Si O Si O O O Si Si O O Si O O O O O O O O O O O O O O O Hf O O O Hf O O O Hf O O Hf O Hf O O O O Hf O O O Hf O O Hf O O Hf Hf Hf O O O Hf O Hf O O O O O Hf Hf Hf Hf O O O Hf Hf O O Hf O O O Hf Hf Hf O Hf O O O O Be O Be O Be Tm Tm O O O Tm O O Tm O O Be", "tags": "001111000001101110010001101001100011101001111100110101001111100011011110122121111112121212212111211222211221211221212212121221111222122211212221111111111111111111", "positions_angstrom": [[3.377, 3.662, 5.694], [4.443, 4.417, 6.678], [7.184, 6.601, 8.868], [3.264, 0.992, 15.85], [8.062, 5.6, 14.474], [9.331, 4.856, 12.182], [4.053, 10.207, 8.143], [3.452, 9.07, 7.14], [10.32, 10.194, 5.508], [0.429, 7.787, 6.791], [9.6, 4.135, 7.006], [2.584, 8.836, 14.928], [4.972, 9.78, 9.451], [0.727, 4.237, 5.051], [6.228, 0.277, 11.904], [4.999, 0.213, 10.783], [1.043, 8.149, 11.01], [1.226, 7.245, 8.14], [0.24, 4.218, 8.124], [9.964, 7.446, 14.324], [5.361, 7.169, 6.623], [0.87, 9.965, 7.963], [9.397, 2.346, 5.017], [7.024, 9.3, 14.35], [0.913, 1.275, 9.701], [4.699, 8.564, 6.236], [7.526, 10.004, 11.23], [9.644, 3.925, 5.419], [10.428, 0.563, 8.638], [3.679, 5.803, 10.081], [9.127, 10.324, 9.234], [4.219, 6.012, 6.556], [7.773, 5.666, 7.65], [6.551, 6.678, 5.631], [1.5, 2.227, 10.892], [6.238, 1.791, 12.36], [10.113, 4.016, 9.568], [0.819, 9.331, 6.463], [1.992, 1.567, 16.666], [2.749, 7.837, 7.978], [1.814, 3.294, 5.897], [8.066, 7.844, 9.502], [2.492, 1.548, 11.97], [1.823, 4.12, 15.719], [6.0, 9.963, 13.292], [3.955, 7.158, 10.97], [6.019, 4.172, 6.286], [0.948, 5.666, 8.236], [7.843, 9.473, 9.722], [6.5, 9.831, 8.88], [9.992, 1.498, 7.385], [2.41, 7.564, 11.489], [1.41, 1.772, 5.487], [3.797, 4.231, 9.752], [2.364, 9.515, 6.012], [7.235, 5.285, 6.141], [10.571, 9.034, 11.802], [2.479, 3.424, 10.276], [0.612, 7.803, 9.542], [9.476, 3.738, 11.051], [6.624, 4.198, 10.943], [4.112, 3.984, 8.203], [5.928, 7.349, 8.151], [10.37, 1.303, 5.803], [6.781, 5.576, 10.056], [0.125, 2.714, 11.616], [1.483, 3.366, 7.495], [7.337, 7.833, 13.741], [4.402, 8.374, 10.001], [7.941, 3.276, 10.648], [5.102, 3.576, 10.529], [8.346, 4.826, 5.024], [3.4, 1.557, 14.346], [3.578, 4.848, 21.038], [10.577, 10.097, 21.035], [8.791, 1.426, 19.149], [7.077, 7.376, 20.848], [2.012, 3.267, 18.811], [3.652, 4.623, 13.344], [3.415, 7.252, 18.735], [4.952, 8.416, 18.271], [4.448, 1.364, 16.886], [3.489, 9.847, 15.896], [10.578, 3.374, 22.424], [1.936, 0.746, 19.245], [8.826, 2.081, 22.795], [5.066, 3.335, 18.627], [1.827, 0.711, 21.317], [5.33, 0.794, 19.18], [5.327, 7.333, 22.803], [3.578, 3.373, 22.42], [8.452, 10.031, 14.737], [5.329, 0.71, 21.318], [9.33, 8.187, 16.814], [1.665, 6.093, 19.25], [0.277, 6.3, 16.874], [3.576, 2.122, 20.834], [8.714, 10.115, 16.998], [7.314, 9.31, 18.297], [1.831, 4.521, 22.854], [3.577, 10.095, 21.032], [8.828, 5.966, 21.335], [1.827, 2.08, 22.788], [5.12, 4.961, 15.484], [1.457, 4.796, 17.697], [8.828, 9.777, 22.851], [10.578, 4.85, 21.042], [7.042, 7.41, 18.72], [10.577, 8.63, 22.43], [0.427, 2.492, 15.435], [0.749, 1.165, 14.017], [5.328, 2.079, 22.79], [10.57, 2.126, 20.836], [5.569, 4.912, 17.467], [5.328, 4.52, 22.853], [10.576, 7.886, 18.541], [10.569, 7.377, 20.849], [8.825, 7.334, 22.81], [1.98, 8.416, 18.267], [7.076, 2.124, 20.835], [6.25, 9.169, 15.75], [8.827, 0.714, 21.32], [6.95, 2.176, 18.654], [5.33, 5.962, 21.331], [7.079, 3.373, 22.423], [8.863, 6.58, 19.121], [5.4, 6.09, 19.183], [7.339, 3.808, 17.55], [5.54, 10.074, 17.35], [3.578, 8.629, 22.427], [7.08, 4.849, 21.04], [1.829, 9.776, 22.848], [0.227, 1.61, 18.524], [5.326, 9.776, 22.849], [1.825, 7.334, 22.802], [8.829, 4.522, 22.855], [3.208, 5.383, 15.042], [3.504, 1.991, 18.735], [7.078, 8.628, 22.429], [10.334, 3.548, 17.481], [1.828, 5.963, 21.332], [7.078, 10.096, 21.035], [3.575, 7.374, 20.846], [10.162, 9.89, 18.443], [6.374, 4.424, 12.498], [8.994, 4.631, 13.672], [6.988, 6.311, 17.062], [10.465, 7.581, 15.806], [3.416, 5.688, 17.302], [8.565, 7.012, 14.127], [4.388, 2.744, 12.662], [5.977, 6.041, 13.708], [7.072, 0.965, 17.083], [1.106, 8.732, 15.586], [9.582, 3.749, 14.783], [10.447, 9.576, 13.866], [4.932, 6.993, 12.171], [3.261, 7.374, 14.794], [8.818, 5.053, 16.543], [2.293, 9.688, 13.572], [9.924, 1.195, 16.595], [2.204, 0.814, 13.391]]}, "notes_on_the_results": {"known_limit": "Where our DFT code holds a lanthanide's 4f shell in the core, it uses pslibrary's PAW files with an added f projector. That projector was set by agreement with VASP, so a repeat in VASP isn't wholly independent. "}, "run_times": ["melt and quench of 2 cells with the learned potential PET-MAD, 64 runs (162 atoms): 2,083 to 5,245 s each on 4 vCPUs (AMD EPYC, Intel Xeon).", "r²SCAN relaxation in our DFT code, 128 runs (162 atoms): 116 to 1,040 s each on 16 vCPUs (AMD EPYC, Intel Xeon).", "HSE06 single point in our DFT code, 4 runs (162 atoms): 441 to 1,067 s each on 16 vCPUs (AMD EPYC, Intel Xeon)."]}